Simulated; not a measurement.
{"formula": "Tl2SrBr4", "space_group": "C2/m", "property": "refractive index and optical absorption", "method": {"name": "r²SCAN+rVV10 by independent particles, moved to HSE06's gap, without excitons, local fields, phonons or spin–orbit coupling", "program": "dft", "known_error": "In our tests on 54 crystals with direct gaps over 1.2 eV, it missed the refractive index measured below the gap by 3% on average, while Abbe numbers were about a quarter too high, and absorption near the edge was often only half the measured."}, "notes": ["If p, d or f levels of Tl form a band edge, spin–orbit coupling mixes them, which can shrink the spread between polarisations.", "The onsets share the error of HSE06's gap. In our tests on ten halides of Tl or Pb, HSE06 without spin–orbit coupling missed the measured gap by 0.3 eV on average, either way.", "In our tests on five halides of Tl or Pb, HSE06's gap with the coupling was 0.4 to 1.0 eV narrower than the measured one.", "Coordinates of k are in the reciprocal axes of the conventional cell.", "The remaining notes are on the crystal's structure and ground state.", "Without spin–orbit coupling, the gap in r²SCAN+rVV10 of a halide of Tl or Pb is typically about 10% too narrow.", "With spin–orbit coupling a gap in r²SCAN+rVV10 is usually too narrow, so it needn't be nearer the real one than the gap without."], "caution": "Some of these results are doubtful; see the notes after them.", "structure": {"cell": {"a": 12.739, "b": 4.573, "c": 9.113, "beta": 117.08}, "sites": [["Tl", "4i", 0.3488, 0, 0.3424], ["Sr", "2a", 0, 0, 0], ["Br", "4i", 0.0832, 0, 0.3672], ["Br", "4i", 0.3273, 0, 0.9258]], "relaxed_in": "r²SCAN+rVV10", "starting_structure": "a calculated one from the Alexandria database"}, "values": {"refractive_index_at_long_wavelengths": 2.04, "electronic_permittivity": 4.18, "refractive_index_at_589_nm": 2.12, "refractive_index_at_589_nm_by_polarisation": {"at 31° from a": 2.09, "along b": 2.12, "at 58° from c": 2.16}, "birefringence_at_long_wavelengths": 0.063, "birefringence_at_589_nm": 0.07, "abbe_number": 19, "onset_of_direct_absorption_at_1_per_μm_eV": 3.99, "onset_above_band_gap_eV": 0.0, "onset_of_direct_absorption_at_10_per_μm_eV": 4.48, "direct_absorption_at_589_nm_per_μm": 0, "efficiency_of_an_ideal_solar_cell_0.5_μm_thick_by_direct_absorption_percent": 0.0}, "ground_state": {"method": "r²SCAN+rVV10", "program": "dft", "energy_above_hull_meV_per_atom": 49, "magnetic_order": "none"}, "notes_on_the_results": {"notes": ["Every transition is moved up by 0.44 eV, which makes the least direct gap 3.99 eV, as in HSE06. That is also its band gap.", "The transition across r²SCAN+rVV10's least direct gap, at the zone-boundary point k = (1, 0, 0), is allowed: its Kane energy 2|p|²/m is 1.95 eV, as a mean over polarisations.", "Some polarisation reaches 1 per μm at 3.99 eV, and at 4.27 eV all of them do, a spread of 0.28 eV. The first polarisation lies nearly perpendicular to the bc plane and the last along b, 90° apart.", "Up to 11 eV, the mean ε₂, smoothed by 0.1 eV, has peaks of 8.2 at 6.4 eV and 3.6 at 9.7 eV.", "Spin–orbit coupling, which is left out, narrows the least direct gap by 0.25 eV, and may move the onsets by as much.", "The remaining notes are on the crystal's structure and ground state.", "The crystal's relaxation moved far from the starting structure."]}, "run_times": {"this_property": ["HSE06 single point with band energies (7 atoms, 24 k-points, bands at 4 k-points): 17 s on 16 vCPUs (Intel Xeon).", "r²SCAN+rVV10 single point with independent-particle optics (7 atoms, 72 k-points, 36-point k-mesh for the optics, 79 bands, k·p interpolation between the k-points): 28 s on 4 vCPUs (AMD EPYC).", "r²SCAN+rVV10 single point with independent-particle optics (7 atoms, 72 k-points, 1 k-point for the optics, 25 empty bands): 12 s on 4 vCPUs (AMD EPYC).", "Together these used 7.2 vCPU-minutes."]}}